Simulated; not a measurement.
{"formula": "PdUSe6", "space_group": "P-1", "property": "band gap", "method": {"name": "HSE06, without phonons or spin–orbit coupling", "program": "dft", "known_error": "In our tests HSE06 left no gap in two magnets that are measured to have one of about 1 eV or more."}, "notes": ["The calculation keeps the crystal's symmetry, so it could miss a gap that needs orbitals or charges to order, or atoms to pair.", "The remaining notes are on the crystal's structure and ground state.", "A partly filled 5f shell has several states in r²SCAN, and a calculation can end in one that is up to 0.1 eV per atom above the lowest, with another gap and another ranking of the magnetic orders.", "The ground state's moments on uranium are the spins alone, without the orbital moments that spin–orbit coupling brings. The real moments on uranium, and their order, may be quite different, or they may vanish.", "r²SCAN puts the filled 5f levels of uranium too high and the empty ones too low, which can close a gap.", "r²SCAN+rVV10 can give a metal moments that are too large, or that the real one lacks, and can choose the wrong order."], "caution": "The crystal's structure or ground state is in some doubt; see the notes after the results.", "values": {"band_gap_eV": 0.0}, "structure": {"cell": {"a": 4.197, "b": 7.269, "c": 6.926, "alpha": 77.06, "beta": 82.03, "gamma": 74.22}, "sites": [["Pd", "1a", 0, 0, 0], ["U", "1e", 0.5, 0.5, 0], ["Se", "2i", 0.0803, 0.3218, 0.8101], ["Se", "2i", 0.2917, 0.7085, 0.6163], ["Se", "2i", 0.4898, 0.1169, 0.2183]], "relaxed_in": "r²SCAN+rVV10", "starting_structure": "a calculated one from the Alexandria database"}, "ground_state": {"method": "r²SCAN+rVV10", "program": "dft", "energy_above_hull_meV_per_atom": 140, "band_gap_eV": 0.0, "band_gap_with_spin_orbit_eV": 0.0, "magnetic_order": "antiferromagnetic"}, "notes_on_the_results": {"notes": ["The remaining notes are on the crystal's structure and ground state.", "Spin–orbit coupling takes the ground state's density of states at the Fermi level from 0.31 to 0.50 per eV per atom. So large a change may come from a sharp peak, and is then unreliable."]}, "run_times": {"this_property": ["HSE06 single point with band energies, 2 runs (16 atoms, 48 k-points, bands at 7 k-points, spin-polarised): 48 min to 1.9 h each on 32 vCPUs (Intel Xeon).", "PBEsol+U single point, 3 runs (16 atoms, 8 k-points, spin-polarised): 30 s to 11 min each on 4 vCPUs (Intel Xeon), summing to 13 min.", "PBEsol+U search for the lowest filling of the orbitals (16 atoms, 8 k-points, spin-polarised, light settings): 8.6 min on 4 vCPUs (Intel Xeon).", "HSE06 single point with band energies, with its SCF unconverged, 4 runs (16 atoms, 48 k-points, bands at 7 k-points, spin-polarised): 5.4 to 11 min each on 32 vCPUs (Intel Xeon), summing to 34 min.", "Together these used 105 vCPU-hours."]}}